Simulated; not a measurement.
{"formula": "SrH2", "space_group": "Pnma", "property": "infrared spectrum", "method": {"name": "r²SCAN, from the harmonic vibrations at Γ and the Born charges", "program": "dft", "known_error": "In our tests of r²SCAN on 200 measured infrared and Raman lines of 41 crystals, half of the frequencies were within 1.6% and nine in ten within 7%, soft ones worst, but no intensity was compared with a measurement."}, "notes": ["By symmetry, the optical modes are 6Ag + 3B1g + 6B2g + 3B3g, seen in Raman spectra alone; 5B1u + 2B2u + 5B3u, seen in infrared spectra alone; and 3Au, seen in neither.", "Only a few kinds of bond are examined in naming a mode's motion, so it may also stretch others.", "The lines are at their harmonic, transverse frequencies. Stability away from Γ wasn't calculated. Intensities are areas, averaged over directions and for a mole of the formula as it's written. A relative one has the largest as 100, and is null where symmetry forbids the line. Brackets give the direction of the field that is absorbed. Only the main shares of the kinetic energy are given.", "The remaining notes are on the crystal's structure and ground state.", "The gap in r²SCAN is typically 20 to 30% too narrow, by our tests."], "caution": "Some of these results are doubtful; see the notes after them.", "values": {"infrared_active_lines": 12, "strongest_line_cm-1": 571, "its_intensity_km_per_mol": 1577, "total_intensity_km_per_mol": 5976, "highest_polar_longitudinal_frequency_cm-1": 1118, "lines": [{"frequency_cm-1": 78, "symmetry": "Au", "relative_intensity": null, "raman_active": false, "kinetic_energy": "Sr 99%"}, {"frequency_cm-1": 91, "symmetry": "B3g", "relative_intensity": null, "raman_active": true, "kinetic_energy": "Sr 100%"}, {"frequency_cm-1": 97, "symmetry": "Ag", "relative_intensity": null, "raman_active": true, "kinetic_energy": "Sr 99%"}, {"frequency_cm-1": 112, "symmetry": "B1g", "relative_intensity": null, "raman_active": true, "kinetic_energy": "Sr 100%"}, {"frequency_cm-1": 120, "symmetry": "B1u (∥ c)", "relative_intensity": 0, "raman_active": false, "kinetic_energy": "Sr 100%"}, {"frequency_cm-1": 126, "symmetry": "Ag", "relative_intensity": null, "raman_active": true, "kinetic_energy": "Sr 100%"}, {"frequency_cm-1": 148, "symmetry": "B2g", "relative_intensity": null, "raman_active": true, "kinetic_energy": "Sr 100%"}, {"frequency_cm-1": 152, "symmetry": "B3u (∥ a)", "relative_intensity": 0, "raman_active": false, "kinetic_energy": "Sr 98%"}, {"frequency_cm-1": 172, "symmetry": "B2g", "relative_intensity": null, "raman_active": true, "kinetic_energy": "Sr 100%"}, {"frequency_cm-1": 549, "symmetry": "B1u (∥ c)", "relative_intensity": 88, "raman_active": false, "kinetic_energy": "H 98%", "motion": "stretches Sr–H"}, {"frequency_cm-1": 556, "symmetry": "B3u (∥ a)", "relative_intensity": 60, "raman_active": false, "kinetic_energy": "H 98%", "motion": "stretches Sr–H"}, {"frequency_cm-1": 571, "symmetry": "B2u (∥ b)", "relative_intensity": 100, "raman_active": false, "kinetic_energy": "H 98%", "motion": "stretches Sr–H"}, {"frequency_cm-1": 594, "symmetry": "Au", "relative_intensity": null, "raman_active": false, "kinetic_energy": "H 100%", "motion": "stretches Sr–H"}, {"frequency_cm-1": 623, "symmetry": "B1g", "relative_intensity": null, "raman_active": true, "kinetic_energy": "H 100%", "motion": "stretches Sr–H"}, {"frequency_cm-1": 627, "symmetry": "Ag", "relative_intensity": null, "raman_active": true, "kinetic_energy": "H 100%", "motion": "stretches Sr–H"}, {"frequency_cm-1": 649, "symmetry": "B3u (∥ a)", "relative_intensity": 54, "raman_active": false, "kinetic_energy": "H 99%"}, {"frequency_cm-1": 663, "symmetry": "B3g", "relative_intensity": null, "raman_active": true, "kinetic_energy": "H 100%", "motion": "stretches Sr–H"}, {"frequency_cm-1": 689, "symmetry": "Ag", "relative_intensity": null, "raman_active": true, "kinetic_energy": "H 100%"}, {"frequency_cm-1": 690, "symmetry": "B2g", "relative_intensity": null, "raman_active": true, "kinetic_energy": "H 100%", "motion": "stretches Sr–H"}, {"frequency_cm-1": 711, "symmetry": "B1u (∥ c)", "relative_intensity": 15, "raman_active": false, "kinetic_energy": "H 99%"}, {"frequency_cm-1": 823, "symmetry": "B3u (∥ a)", "relative_intensity": 10, "raman_active": false, "kinetic_energy": "H 100%"}, {"frequency_cm-1": 823, "symmetry": "B2g", "relative_intensity": null, "raman_active": true, "kinetic_energy": "H 100%"}, {"frequency_cm-1": 888, "symmetry": "Au", "relative_intensity": null, "raman_active": false, "kinetic_energy": "H 99%"}, {"frequency_cm-1": 888, "symmetry": "B2g", "relative_intensity": null, "raman_active": true, "kinetic_energy": "H 100%"}, {"frequency_cm-1": 908, "symmetry": "Ag", "relative_intensity": null, "raman_active": true, "kinetic_energy": "H 100%"}, {"frequency_cm-1": 930, "symmetry": "B2u (∥ b)", "relative_intensity": 23, "raman_active": false, "kinetic_energy": "H 99%"}, {"frequency_cm-1": 945, "symmetry": "B1g", "relative_intensity": null, "raman_active": true, "kinetic_energy": "H 100%"}, {"frequency_cm-1": 952, "symmetry": "B1u (∥ c)", "relative_intensity": 1, "raman_active": false, "kinetic_energy": "H 100%", "motion": "stretches Sr–H"}, {"frequency_cm-1": 955, "symmetry": "Ag", "relative_intensity": null, "raman_active": true, "kinetic_energy": "H 100%", "motion": "stretches Sr–H"}, {"frequency_cm-1": 960, "symmetry": "B3g", "relative_intensity": null, "raman_active": true, "kinetic_energy": "H 100%"}, {"frequency_cm-1": 990, "symmetry": "B1u (∥ c)", "relative_intensity": 27, "raman_active": false, "kinetic_energy": "H 99%", "motion": "stretches Sr–H"}, {"frequency_cm-1": 1036, "symmetry": "B2g", "relative_intensity": null, "raman_active": true, "kinetic_energy": "H 100%", "motion": "stretches Sr–H"}, {"frequency_cm-1": 1081, "symmetry": "B3u (∥ a)", "relative_intensity": 0, "raman_active": false, "kinetic_energy": "H 100%", "motion": "stretches Sr–H"}]}, "structure": {"cell": {"a": 6.347, "b": 3.842, "c": 7.301}, "sites": [["Sr", "4c", 0.2393, 0.25, 0.1119], ["H", "4c", 0.3551, 0.25, 0.4281], ["H", "4c", 0.473, 0.25, 0.8224]], "relaxed_in": "r²SCAN", "starting_structure": "a measured one, of the deuterated compound, from the Crystallography Open Database"}, "ground_state": {"method": "r²SCAN", "program": "dft", "energy_above_hull_meV_per_atom": 0, "magnetic_order": "none"}, "notes_on_the_results": {"notes": ["The second strongest line, at 549 cm⁻¹, is 88% as strong as the strongest, so a small error could make them change places.", "The Born charges, as means over directions and each element's atoms, are 2.00 for Sr and −1.00 for H."]}, "run_times": {"this_property": ["r²SCAN DFPT Γ-point phonons, permittivity and Born charges with their ground state (12 atoms, 54 k-points, further k-points of its own for the field's response): 13 s on 16 vCPUs (AMD EPYC)."]}}